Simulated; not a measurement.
{"material": "HfO2 with Y on 6.25% of the cation sites, Ce on 3.12% of the cation sites and compensating vacancies on 1.56% of the O sites, stress-free", "wanted": "its permittivity, stiffness and piezoelectric constants", "series": ["Fluorite oxides with 2 Y on cation sites, 1 Ce on cation sites and 1 anion vacancy, in a cell of 32 formula units, stress-free: the host changes", "HfO2 with 2 X on cation sites, 1 Ce on cation sites and 1 anion vacancy, in a cell of 32 formula units, stress-free: the element X changes", "HfO2 with 2 Y on cation sites, 1 X on cation sites and 1 anion vacancy, in a cell of 32 formula units, stress-free: the element X changes", "HfO2 with 2n Y on cation sites, n Ce on cation sites and n anion vacancies, in a cell of 32 formula units, stress-free: the number n changes"], "method": "Plane-wave PAW DFT in our DFT code, at 0 K, in a neutral periodic cell of 32 formula units, Hf29Y2CeO63, with a smooth cutoff centred at 570 eV (510 in HSE06). Structures were searched with the learned potential PET-MAD, and relaxed on the forces of r²SCAN+rVV10. The cations are in one fixed quasi-random arrangement. Vacancies and guest anions are on the lowest sites that a search of each stress-free phase found. The search for the tetragonal phase leans against forms in which Hf and Zr lose their eighth bond, so such a form can lie lower. The cell's edges are relaxed and its angles held, but for the monoclinic one. Values in r²SCAN, PBEsol, LDA and HSE06 are each relaxed again in that functional, on its own lattice. Gaps are between the last filled and the first empty level on four k-points that include Γ, after a search for lower electronic states. Optical permittivities and Born charges are by perturbation theory, on k-points that our DFT code refines. The ions' harmonic response, the stiffness and the Berry phases are by finite differences on the k-point (¼, ¼, ¼), and in HSE06 on those four points.", "definitions": "Permittivities are relative and at fixed strain, stiffnesses are at fixed field, and piezoelectric constants are the proper ones. All are those of one domain, with no part from moving walls, hopping defects or a change of phase. Axes 1, 2 and 3 are x, y and z, which lie along or near each cell's a, b and c. In the polar phase a is the long axis, and c points along the polarisation as counted from the fluorite structure. The tetragonal phase has a cell like the fluorite's, and its fourfold axis is that of its largest shift, which is usually a. d33f is along c, with the plane across it clamped. A mean is a third of the trace. The effective polar frequency is that at which one vibration with all the Born charges' strength would give the ions' part of the permittivity. The shifts are means along axis 3, for a field or a strain along it, and linearity is tested only there. Coordinations are Hoppe's effective ones.", "known_errors": ["Mean errors of r²SCAN+rVV10 against measurements at room temperature, with marks that were set beforehand: monoclinic and polar fluorites' static permittivity, 17% on 4 values (mark 25%); bulk yttria-stabilised zirconia's static permittivity, 21% on 4 values (mark 20%) and 44% on 1 change with doping, which misses; doped tetragonal and cubic films' static permittivity, 41% on 6 values (mark 25%), which misses; yttria-stabilised zirconia's optical permittivity, 9% on 1 value (mark 10%).", "For HfO2 and its alloys alone, the sizes were off by these amounts: static permittivity −31 to +145% (8 values).", "For ZrO2 and its alloys alone, the sizes were off by these amounts: static permittivity −11 to +27% (6 values); optical permittivity +9% (1 value).", "Laboratories differ by up to about half on these permittivities. Stiffnesses, piezoelectric constants, strained films and uncompensated vacancies weren't checked against measurements.", "Against denser k-meshes, in one or two doped cells, the semilocal permittivities, stiffnesses and e33 moved by 0.2% at most, and the shears' e by under 2%, but the one k-point splits tetragonal HfO2's two equal principal values by up to 6%.", "In 16 polar cells VASP, along our DFT code's patterns of shifts, differed on average by 2.9% in the ions' part of ε33, 3.7% in e33 and 0.6% in C33.", "In 3 doped hafnias, the standard deviation between two or three quasi-random arrangements was 0 to 2% in the monoclinic phase's mean static permittivity, 1 to 5% in the polar one's, 18 to 39% in the tetragonal one's and 7 to 43% in e33.", "In 5 doped zirconias, the standard deviation between two or three quasi-random arrangements was 0 to 1% in the monoclinic phase's mean static permittivity, 1 to 10% in the polar one's, 2 to 7% in the tetragonal one's and 3 to 32% in e33."], "doubts": ["Some of these results are doubtful; see the notes after them."], "phases": {"polar orthorhombic (Pca2₁)": {"mean_static_permittivity": {"r²SCAN+rVV10": 21.7, "r²SCAN": 22.4, "PBEsol": 23.1, "LDA": 21.9, "HSE06": 21.6}, "static_permittivity_11_22_33": {"r²SCAN+rVV10": [19.3, 22.8, 22.8], "r²SCAN": [19.8, 23.7, 23.5], "PBEsol": [20.5, 24.7, 23.9], "LDA": [19.6, 23.5, 22.8], "HSE06": [19.0, 22.7, 23.0]}, "mean_optical_permittivity": {"r²SCAN+rVV10": 4.75, "r²SCAN": 4.72, "PBEsol": 5.17, "LDA": 5.19, "HSE06": 4.4}, "e33_C_per_m2": {"r²SCAN+rVV10": -1.33, "r²SCAN": -1.21, "PBEsol": -1.25, "LDA": -1.38, "HSE06": -1.18}, "e31_C_per_m2": {"r²SCAN+rVV10": -1.29, "r²SCAN": -1.56, "PBEsol": -1.23, "LDA": -0.92, "HSE06": -1.55}, "e32_C_per_m2": {"r²SCAN+rVV10": -1.42, "r²SCAN": -1.41, "PBEsol": -1.35, "LDA": -1.34, "HSE06": -1.34}, "e15_C_per_m2": {"r²SCAN+rVV10": -0.15, "r²SCAN": -0.22, "PBEsol": -0.14, "LDA": -0.06, "HSE06": -0.22}, "e24_C_per_m2": {"r²SCAN+rVV10": 0.6, "r²SCAN": 0.59, "PBEsol": 0.65, "LDA": 0.7, "HSE06": 0.53}, "d33_pm_per_V": {"r²SCAN+rVV10": -2.1, "r²SCAN": -1.6, "PBEsol": -2.0, "LDA": -2.6, "HSE06": -1.6}, "d31_pm_per_V": {"r²SCAN+rVV10": -1.8, "r²SCAN": -3.0, "PBEsol": -1.8, "LDA": -0.4, "HSE06": -3.2}, "d32_pm_per_V": {"r²SCAN+rVV10": -2.2, "r²SCAN": -2.0, "PBEsol": -2.2, "LDA": -2.3, "HSE06": -1.7}, "d15_pm_per_V": {"r²SCAN+rVV10": -1.8, "r²SCAN": -2.8, "PBEsol": -1.8, "LDA": -0.7, "HSE06": -2.9}, "d24_pm_per_V": {"r²SCAN+rVV10": 6.8, "r²SCAN": 6.8, "PBEsol": 7.9, "LDA": 8.0, "HSE06": 6.0}, "d33f_pm_per_V": {"r²SCAN+rVV10": -3.45, "r²SCAN": -3.13, "PBEsol": -3.36, "LDA": -3.57, "HSE06": -3.0}, "C11_C22_C33_GPa": {"r²SCAN+rVV10": [382, 392, 390], "r²SCAN": [360, 391, 391], "PBEsol": [365, 377, 375], "LDA": [400, 396, 391], "HSE06": [354, 399, 398]}, "C23_C13_C12_GPa": {"r²SCAN+rVV10": [130, 121, 151], "r²SCAN": [128, 111, 140], "PBEsol": [127, 119, 146], "LDA": [136, 137, 165], "HSE06": [129, 107, 137]}, "C44_C55_C66_GPa": {"r²SCAN+rVV10": [89, 86, 120], "r²SCAN": [87, 80, 116], "PBEsol": [82, 80, 113], "LDA": [87, 88, 121], "HSE06": [89, 78, 115]}, "Hill_bulk_and_shear_moduli_GPa": {"r²SCAN+rVV10": [218, 108], "r²SCAN": [211, 105], "PBEsol": [211, 101], "LDA": [229, 107], "HSE06": [210, 106]}, "gap_eV": {"r²SCAN+rVV10": 2.01, "r²SCAN": 1.98, "PBEsol": 1.76, "LDA": 1.8, "HSE06": 3.74}, "lattice_constants_A": {"r²SCAN+rVV10": [5.251, 5.046, 5.084], "r²SCAN": [5.267, 5.059, 5.1], "PBEsol": [5.246, 5.046, 5.082], "LDA": [5.199, 5.005, 5.038], "HSE06": [5.263, 5.063, 5.101]}, "what_explains_them_in_r²SCAN+rVV10": {"volume_per_cation_site_A3": 33.68, "density_g_per_cm3": 10.017, "by_element": {"Y": {"coordination": 6.8, "bond_A": 2.275, "bader_charge_e": 2.25, "mean_born_charge_e": 3.99, "shift_against_O_pm_per_MV_per_cm": 0.91, "shift_against_O_pm_per_percent_of_strain": -1.47}, "Hf": {"coordination": 6.7, "bond_A": 2.129, "bader_charge_e": 2.73, "mean_born_charge_e": 5.19, "shift_against_O_pm_per_MV_per_cm": 0.75, "shift_against_O_pm_per_percent_of_strain": -0.93}, "Ce": {"coordination": 6.4, "bond_A": 2.268, "bader_charge_e": 2.37, "mean_born_charge_e": 5.22, "shift_against_O_pm_per_MV_per_cm": 0.87, "shift_against_O_pm_per_percent_of_strain": -2.05}, "O": {"coordination": 3.4, "bond_A": 2.138, "bader_charge_e": -1.36, "mean_born_charge_e": -2.6}}, "largest_shear_stress_that_the_held_shape_leaves_GPa": 0.9, "anions'_mean_polar_shift_A": 0.265, "vacancies'_and_guest_anions'_sites": [{"what": "anion vacancy", "bonded_sites": ["Ce", "Hf", "Hf"], "nearest_dopant_A": 2.0}], "effective_polar_frequency_per_cm": 301, "ions'_part_of_the_permittivity_33": {"linear": 18.1, "between fields of ±1 MV/cm": 18.1}, "with_the_ions_clamped": {"e33_C_per_m2": 0.56, "C33_GPa": 438}, "ions'_part_of_e33_C_per_m2": {"linear": -1.89, "between strains of ±0.5%": -1.89}}}, "tetragonal (P4₂/nmc)": {"mean_static_permittivity": {"r²SCAN+rVV10": 38.1, "r²SCAN": 33.4, "PBEsol": 38.1, "LDA": 38.2, "HSE06": 27.0}, "static_permittivity's_principal_values": {"r²SCAN+rVV10": [21.3, 39.7, 53.4], "r²SCAN": [20.4, 37.5, 42.2], "PBEsol": [23.1, 39.7, 51.6], "LDA": [22.8, 40.6, 51.2], "HSE06": [20.7, 28.0, 32.4]}, "mean_optical_permittivity": {"r²SCAN+rVV10": 4.77, "r²SCAN": 4.73, "PBEsol": 5.19, "LDA": 5.23, "HSE06": 4.42}, "Hill_bulk_and_shear_moduli_GPa": {"r²SCAN+rVV10": [165, 59]}, "gap_eV": {"r²SCAN+rVV10": 2.44, "r²SCAN": 2.36, "PBEsol": 2.16, "LDA": 2.22, "HSE06": 4.13}, "lattice_constants_A": {"r²SCAN+rVV10": [5.163, 5.087, 5.096], "r²SCAN": [5.199, 5.111, 5.107], "PBEsol": [5.152, 5.083, 5.098], "LDA": [5.091, 5.039, 5.052], "HSE06": [5.175, 5.108, 5.112]}, "share_of_Hf_and_Zr_with_eight_bonds_of_those_that_vacancies_allow": {"r²SCAN+rVV10": 0.67, "r²SCAN": 0.39, "PBEsol": 0.63, "LDA": 0.83, "HSE06": 0.32}, "what_explains_them_in_r²SCAN+rVV10": {"volume_per_cation_site_A3": 33.46, "density_g_per_cm3": 10.084, "by_element": {"Y": {"coordination": 7.7, "bond_A": 2.32, "bader_charge_e": 2.26, "mean_born_charge_e": 3.96, "shift_against_O_pm_per_MV_per_cm": 0.99}, "Hf": {"coordination": 6.6, "bond_A": 2.135, "bader_charge_e": 2.73, "mean_born_charge_e": 5.23, "shift_against_O_pm_per_MV_per_cm": 2.15}, "Ce": {"coordination": 7.8, "bond_A": 2.318, "bader_charge_e": 2.42, "mean_born_charge_e": 5.25, "shift_against_O_pm_per_MV_per_cm": 0.83}, "O": {"coordination": 3.4, "bond_A": 2.149, "bader_charge_e": -1.37, "mean_born_charge_e": -2.62}}, "largest_shear_stress_that_the_held_shape_leaves_GPa": 1.4, "anions'_mean_tetragonal_shift_along_a_b_c_A": [0.23, 0.03, 0.07], "vacancies'_and_guest_anions'_sites": [{"what": "anion vacancy", "bonded_sites": ["Hf", "Hf", "Hf", "Hf"], "nearest_dopant_A": 4.3}], "effective_polar_frequency_per_cm": 214, "ions'_part_of_the_permittivity_33": {"linear": 38.4, "between fields of ±1 MV/cm": 48.4}}}, "monoclinic (P2₁/c)": {"mean_static_permittivity": {"r²SCAN+rVV10": 17.9, "r²SCAN": 18.3, "PBEsol": 18.9, "LDA": 18.0, "HSE06": 17.6}, "static_permittivity's_principal_values": {"r²SCAN+rVV10": [15.2, 18.6, 19.9], "r²SCAN": [15.6, 19.0, 20.3], "PBEsol": [16.0, 19.5, 21.0], "LDA": [15.3, 18.7, 20.1], "HSE06": [15.2, 18.1, 19.4]}, "mean_optical_permittivity": {"r²SCAN+rVV10": 4.61, "r²SCAN": 4.57, "PBEsol": 4.99, "LDA": 5.02, "HSE06": 4.25}, "Hill_bulk_and_shear_moduli_GPa": {"r²SCAN+rVV10": [184, 97]}, "gap_eV": {"r²SCAN+rVV10": 2.07, "r²SCAN": 2.02, "PBEsol": 1.79, "LDA": 1.83, "HSE06": 3.74}, "lattice_constants_A": {"r²SCAN+rVV10": [5.279, 5.121, 5.204], "r²SCAN": [5.312, 5.144, 5.204], "PBEsol": [5.289, 5.127, 5.196], "LDA": [5.235, 5.081, 5.158], "HSE06": [5.32, 5.157, 5.196]}, "what_explains_them_in_r²SCAN+rVV10": {"angles_deg": [90.0, 90.0, 98.8], "volume_per_cation_site_A3": 34.76, "density_g_per_cm3": 9.708, "by_element": {"Y": {"coordination": 6.7, "bond_A": 2.261, "bader_charge_e": 2.24, "mean_born_charge_e": 3.93, "shift_against_O_pm_per_MV_per_cm": 0.49}, "Hf": {"coordination": 6.6, "bond_A": 2.125, "bader_charge_e": 2.72, "mean_born_charge_e": 5.12, "shift_against_O_pm_per_MV_per_cm": 0.52}, "Ce": {"coordination": 5.9, "bond_A": 2.243, "bader_charge_e": 2.38, "mean_born_charge_e": 5.36, "shift_against_O_pm_per_MV_per_cm": 0.7}, "O": {"coordination": 3.4, "bond_A": 2.135, "bader_charge_e": -1.36, "mean_born_charge_e": -2.57}}, "largest_shear_stress_that_the_held_shape_leaves_GPa": 0.4, "vacancies'_and_guest_anions'_sites": [{"what": "anion vacancy", "bonded_sites": ["Ce", "Hf", "Hf"], "nearest_dopant_A": 2.1}], "effective_polar_frequency_per_cm": 335, "ions'_part_of_the_permittivity_33": {"linear": 13.9, "between fields of ±1 MV/cm": 13.9}}}}, "changes": {"from": "HfO2, stress-free", "the polar phase's mean static permittivity": {"r²SCAN+rVV10": 0.8, "r²SCAN": 0.8, "PBEsol": 0.8, "LDA": 0.8, "HSE06": 0.8, "methods_agree_on_the_sign": "yes"}, "the polar phase's e33, in C/m²": {"r²SCAN+rVV10": 0.07, "r²SCAN": 0.06, "PBEsol": 0.09, "LDA": 0.09, "HSE06": 0.12, "methods_agree_on_the_sign": "yes"}, "the polar phase's d33 with its plane clamped, in pm/V": {"r²SCAN+rVV10": -0.03, "r²SCAN": -0.03, "PBEsol": 0.06, "LDA": 0.07, "HSE06": 0.11, "methods_agree_on_the_sign": "too close to tell"}, "the tetragonal phase's mean static permittivity": {"r²SCAN+rVV10": -41.5, "r²SCAN": -88.7, "PBEsol": -47.3, "LDA": -18.0, "HSE06": -54.3, "methods_agree_on_the_sign": "yes"}, "the monoclinic phase's mean static permittivity": {"r²SCAN+rVV10": 0.6, "r²SCAN": 0.7, "PBEsol": 0.7, "LDA": 0.5, "HSE06": 0.6, "methods_agree_on_the_sign": "yes"}}, "r²SCAN+rVV10_structure_of_the_polar_phase": {"cell_A": [[10.502, 0.0, 0.0], [0.0, 10.092, 0.0], [0.0, 0.0, 10.169]], "fractional_positions": {"Y": "0.9871 0.9944 0.9979; 0.4931 0.4959 0.4998", "Hf": "0.9853 0.9910 0.5013; 0.0197 0.7571 0.7489; 0.0188 0.7566 0.2504; 0.9837 0.4882 0.0019; 0.9893 0.4900 0.4947; 0.0161 0.2582 0.7493; 0.0184 0.2581 0.2506; 0.7654 0.9876 0.7476; 0.7684 0.9922 0.2541; 0.7395 0.7679 0.0180; 0.7352 0.7628 0.5007; 0.7657 0.4878 0.2511; 0.7320 0.2557 0.0013; 0.7367 0.2515 0.4946; 0.4818 0.9917 0.9987; 0.4826 0.9946 0.4966; 0.4968 0.7659 0.7453; 0.5141 0.7591 0.2477; 0.4831 0.4899 0.0055; 0.5134 0.2540 0.7501; 0.5155 0.2574 0.2504; 0.2605 0.9935 0.7497; 0.2655 0.9907 0.2488; 0.2325 0.7551 0.9992; 0.2323 0.7581 0.4989; 0.2694 0.4887 0.7510; 0.2677 0.4897 0.2512; 0.2324 0.2611 0.0033; 0.2367 0.2592 0.5004", "Ce": "0.7610 0.4963 0.7410", "O": "0.8565 0.8444 0.8719; 0.8827 0.8509 0.6256; 0.8689 0.8539 0.3780; 0.8776 0.8489 0.1337; 0.9314 0.5922 0.8219; 0.8276 0.5912 0.5525; 0.9343 0.5862 0.3107; 0.8110 0.5869 0.0601; 0.8703 0.3457 0.8771; 0.8883 0.3543 0.6203; 0.8693 0.3535 0.3741; 0.8823 0.3570 0.1267; 0.9292 0.0872 0.8018; 0.8132 0.0820 0.5650; 0.9338 0.0902 0.3227; 0.8105 0.0933 0.0794; 0.6140 0.8623 0.8761; 0.6263 0.8965 0.6249; 0.6161 0.8891 0.3772; 0.6318 0.9001 0.1281; 0.6061 0.6476 0.6252; 0.6766 0.6531 0.3323; 0.5726 0.6585 0.0716; 0.6112 0.3883 0.8775; 0.6385 0.3743 0.6253; 0.6254 0.3862 0.3697; 0.6323 0.3926 0.1249; 0.6774 0.1472 0.8277; 0.5652 0.1568 0.5695; 0.6792 0.1531 0.3225; 0.5616 0.1597 0.0702; 0.3595 0.8580 0.8736; 0.3800 0.8605 0.6206; 0.3652 0.8538 0.3724; 0.3862 0.8545 0.1212; 0.4441 0.5928 0.8297; 0.3262 0.6059 0.5867; 0.4292 0.5940 0.3108; 0.3164 0.5884 0.0697; 0.3665 0.3561 0.8774; 0.3804 0.3508 0.6299; 0.3673 0.3525 0.3735; 0.3814 0.3533 0.1266; 0.4325 0.0845 0.8179; 0.3152 0.0899 0.5697; 0.4334 0.0877 0.3180; 0.3160 0.0875 0.0675; 0.1193 0.8867 0.8683; 0.1322 0.8939 0.6228; 0.1160 0.8945 0.3750; 0.1395 0.8856 0.1287; 0.1834 0.6539 0.8218; 0.0700 0.6578 0.5711; 0.1808 0.6551 0.3258; 0.0635 0.6599 0.0685; 0.1166 0.3941 0.8756; 0.1365 0.3963 0.6251; 0.1201 0.3922 0.3744; 0.1329 0.4012 0.1259; 0.1798 0.1576 0.8254; 0.0677 0.1603 0.5692; 0.1844 0.1578 0.3210; 0.0710 0.1706 0.0770"}}, "notes_on_the_results": {"doubts": ["In r²SCAN+rVV10, r²SCAN, PBEsol and HSE06 the tetragonal cell has distorted with the cell's own period, and only 32 to 67% of the Hf and Zr that could have eight bonds keep them. That can halve its permittivity. The other methods are in a less distorted form.", "The tetragonal phase's ions don't respond linearly to fields of ±1 MV/cm in r²SCAN+rVV10, so its linear values may hold only for much smaller ones."]}, "run_times": ["one phase's search with PET-MAD, and its r²SCAN+rVV10 relaxations in our DFT code, 6 runs (95 atoms): 1,074 to 2,231 s each on 8 vCPUs (AMD EPYC, Intel Xeon).", "r²SCAN+rVV10 relaxations and responses to fields and strains, for 3 phases, in our DFT code (95 atoms): 6,703 s on 16 vCPUs (Intel Xeon 6975P-C).", "the phases relaxed again in r²SCAN, in our DFT code, with steps from PET-MAD (95 atoms): 353 s on 8 vCPUs (AMD EPYC 9755).", "r²SCAN relaxations and responses to fields and strains, for 3 phases, in our DFT code (95 atoms): 5,430 s on 16 vCPUs (Intel Xeon Platinum 8375C).", "the phases relaxed again in PBEsol, in our DFT code, with steps from PET-MAD (95 atoms): 156 s on 8 vCPUs (AMD EPYC).", "PBEsol relaxations and responses to fields and strains, for 3 phases, in our DFT code (95 atoms): 1,576 s on 16 vCPUs (AMD EPYC).", "the phases relaxed again in LDA, in our DFT code, with steps from PET-MAD (95 atoms): 285 s on 8 vCPUs (Intel Xeon).", "LDA relaxations and responses to fields and strains, for 3 phases, in our DFT code (95 atoms): 2,797 s on 16 vCPUs (AMD EPYC 9755).", "HSE06 relaxations and responses to fields and strains, for 3 phases, in our DFT code (95 atoms): 557 s on one H100."]}